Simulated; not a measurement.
{"formula": "Hf2Zr13", "space_group": "P-1", "property": "plasma frequency and Fermi velocity", "method": {"name": "r²SCAN", "program": "The DFT code and BoltzTraP2 26.3.1", "known_error": "In our tests on 28 metals, its plasma frequencies missed the measured ones by 13% in the median and were mostly too high, most of all in the magnets Fe and FeSn, at 1.7 and 2.6 times the measured."}, "notes": ["BoltzTraP2 interpolated the bands from 7057 irreducible k-points. The sums over the Fermi surface are at 300 K, without spin–orbit coupling. The plasma frequency is Drude's, unscreened. All electrons are taken to have one mean free path λ, which isn't calculated. Correlations that make electrons heavier are left out."], "structure": {"cell": {"a": 6, "b": 7.794, "c": 8.113, "alpha": 68.72, "beta": 82.84, "gamma": 80.12}, "sites": [["Hf", "2i", 0.201, 0.7986, 0.4], ["Zr", "1a", 0, 0, 0], ["Zr", "2i", 0.0977, 0.4122, 0.6952], ["Zr", "2i", 0.133, 0.2013, 0.2668], ["Zr", "2i", 0.2351, 0.5892, 0.97], ["Zr", "2i", 0.3312, 0.0015, 0.6645], ["Zr", "2i", 0.4317, 0.4134, 0.3624], ["Zr", "2i", 0.4672, 0.2015, 0.9323]], "relaxed_in": "r²SCAN", "starting_structure": "a calculated one from the Alexandria database"}, "values": {"plasma_frequency_eV": 2.87, "rms_fermi_velocity_1e5_m_per_s": 2.97, "resistivity_times_mean_free_path_1e-16_ohm_m2": 19.6, "lowest_plasma_frequency_eV": 2.65, "highest_plasma_frequency_eV": 3.03, "resistivity_times_mean_free_path_along_best_axis_1e-16_ohm_m2": 17.1, "resistivity_times_mean_free_path_along_worst_axis_1e-16_ohm_m2": 24.6}, "ground_state": {"method": "r²SCAN", "program": "dft", "energy_above_hull_meV_per_atom": 37, "magnetic_order": "none"}, "notes_on_the_results": {"notes": ["The plasma frequency is 3.03 eV at 12° from b, 2.91 at 29° from [1−11] and 2.65 at 8° from [10−1], with a root mean square of 2.87. On their own k-mesh, these sums have 0.83 states per eV and atom at the Fermi level.", "The resistivity times λ is 17.1 × 10⁻¹⁶ Ω m² at 13° from b, 18.5 at 25° from [101] and 24.6 at 3° from [10−1], with a harmonic mean of 19.6."]}, "run_times": {"this_property": ["r²SCAN single point with band energies, 17 runs (15 atoms, 144 k-points): from 23 s (bands at 322 k-points) to 4.3 min (bands at 1,008 k-points) on 16 vCPUs, summing to 21 min.", "BoltzTraP2, band interpolation and Boltzmann transport, 4 runs (15 atoms, 13 bands): from 5 s (122 irreducible k-points) to 44 s (2,476 irreducible k-points) on 4 vCPUs (AMD EPYC), summing to 62 s.", "BoltzTraP2, band interpolation and Boltzmann transport (15 atoms, 13 bands, 7,057 irreducible k-points): 2.4 min on 32 vCPUs (Intel Xeon).", "Together these used 6.9 vCPU-hours."]}}